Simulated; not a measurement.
{"fragment": "C2H4", "formula": "C2H4", "covered_by": "Al(CH3)*, 4 in the cell, or 4.0 a nm²", "face": "RhAl(110)", "about": "Part of a network of reactions for the thermal atomic layer deposition of RhAl on itself. The slab was cut from the crystal at rev-vdW-DF2's lattice (a = 2.990 Å), and is 6.4 Å thick, with its lowest 50% of atoms held and Al and Rh outermost. In rev-vdW-DF2 it had the lowest surface energy of 8 endings of 5 low-index faces that aren't polar, each in its smallest cell, at chemical potentials midway between those of the film's equilibria with its two neighbouring solids. In rev-vdW-DF2's tests of this slab with Cl, CO and an adatom, a finer k-mesh than the energies' moved an energy of adsorption by up to 0.04 eV (2.3%), a wider cell (where the site was the same) by 0.009 eV (0.5%), and more held layers by 0.06 eV (3.7%), where the percentages are of those energies' mean size.", "method": "Plane-wave PAW DFT in our DFT code. rev-vdW-DF2 made the structures and vibrations, from starts that learned potentials proposed, and r²SCAN+rVV10, optB88-vdW and RPBE are single points on those structures. optB88-vdW is close kin to rev-vdW-DF2, so their agreement shows little. RPBE has no dispersion, so it binds large fragments too weakly, to the slab and to each other. A star marks what is adsorbed. Energies are electronic, with no zero-point energy unless they say so. PET-MAD ran with D3 dispersion. The slab is Al32Rh32, with its lowest 32 atoms held, in a cell of 1.01 nm² by 25 Å, with a dipole correction. Its k-mesh is 2×2 shifted for structures and 3×3 for energies, which are extrapolated from a Gaussian smearing of 0.2 eV. Each energy had a search for lower electronic states. rev-vdW-DF2's also tested for a magnet, and the other methods have spin only where it found one. In a bond or a structure the slab's atoms are marked (s) and the layer's (l), and z is from the slab's highest atom under the layer alone. Atoms count as bonded within 1.22 times the sum of their covalent radii plus 0.1 Å, and hollows of different stacking aren't told apart. Wavenumbers are with the slab held still, so by the reduced mass the stretch of a bond to one of its atoms is too low, by up to about half where that atom is much the lighter. The layer is held still too, so the stretch of a heavy atom's bond to one of its light atoms can be several times too low. The layer's copies are spectators, and whatever the equation names is added to them. Every structure has that same count, which stay whole on the slab but are arranged anew, and its energy is taken against the layer alone, as its own search arranged it, which needn't be the lowest way. What is added can squeeze the spectators into the rest of a small cell, which can cost more than on a wide face at this coverage. Only a metal atom that is added, bare or in a complex, may bond to spectators, and not if one of its ligands is their like. Any other bond to one counts as another species, and so as another step. Whether such a layer would form, or last at a process's temperature, isn't tested here.", "the_layer_alone_in_rev-vdW-DF2": {"copies_by_their_bonds": {"Al to 2 Al and 2 Rh": 4}}, "known_errors": ["Against 9 binding energies of H, O and small molecules on Ru, Rh and Ir, derived from measurements, the mean absolute error was 0.33 eV (29% of the mean size) in rev-vdW-DF2, 0.49 (43%) in r²SCAN+rVV10, 0.33 (29%) in optB88-vdW and 0.29 (25%) in RPBE. In rev-vdW-DF2, all of them were too strong. RPBE's error is mostly that of NH₃ and two alkanes, which it binds too weakly or not at all. In rev-vdW-DF2, 7 differences between them of over 0.2 eV (0.61 on average) were 25% off, and 100% had the right sign. So rev-vdW-DF2 missed our pass mark (0.2 eV and 25%, with differences under 50% off and 85% right in sign). Trends between faces are barely tested. No measured case had a halogen, a precursor or a large ligand, or was on Mo or a compound.", "That check is of clean faces. Among spectators only two values were checked, water's binding among O on Ru and CO's barrier to burning among O on Rh (with 0.44 of a layer, against the measured 0.5), and the mean absolute error was 0.18 eV (20% of the mean size) in rev-vdW-DF2, 0.33 (37%) in r²SCAN+rVV10, 0.18 (21%) in optB88-vdW and 0.27 (30%) in RPBE. These are too few for a pass.", "A lower arrangement may exist. A fragment that is no step's reactant has seldom had such a start.", "Of 161 random states and tops on covered faces, a search twice as long from another seed found one lower by over 0.1 eV for 29 (18%), by 1.12 eV at most, and only a higher one for 25. It found one for 1 of the 2 that had none.", "In 14 random cases with no spin in the narrower cells, VASP's r²SCAN+rVV10 gave the saddles' heights over their two ends within 0.008 eV of this program's on average (1.0% of their mean size), and 0.04 eV at worst."], "search": "The learned potential PET-MAD relaxed 72 starts, and then 32 changes to the lowest. Another learned potential relaxed the lowest again. DFT relaxed 4 of the proposed structures.", "reaction": "C2H4(g) → C2H4*", "its_energy_eV": {"covered": {"rev-vdW-DF2": -1.0, "r²SCAN+rVV10": -1.21, "optB88-vdW": -0.93, "RPBE": -0.18, "range": "1.03 eV, 124% of their mean size (0.28 eV without RPBE)", "signs": "agree"}, "clean": {"rev-vdW-DF2": -1.1, "r²SCAN+rVV10": -1.27, "optB88-vdW": -1.03, "RPBE": -0.45}}, "rise_from_the_clean_face_eV": {"rev-vdW-DF2": 0.1, "r²SCAN+rVV10": 0.07, "optB88-vdW": 0.1, "RPBE": 0.28, "range": "0.21 eV, 153% of their mean size (0.03 eV without RPBE)", "signs": "agree"}, "in_rev-vdW-DF2": {"bonded": "C to 1 Rh (×2)", "bonded_on_the_clean_face": "C to 1 Rh (×2)", "bonds_to_the_slab_Å": {"C1–Rh(s)": [2.22], "C4–Rh(s)": [2.22]}, "own_bonds_Å": {"C1–H2": 1.09, "C1–H3": 1.09, "C1–C4": 1.41, "C4–H5": 1.09, "C4–H6": 1.09}, "bader_charge_e": -0.22, "bader_charges_e": {"C1": -0.13, "H2": 0.01, "H3": 0.01, "C4": -0.13, "H5": 0.01, "H6": 0.01}, "work_function_eV": {"the_layer_alone": 4.29, "with_it": 4.1}, "wavenumbers_cm-1": "111 126 134 305 430 679 827 856 931 960 1177 1189 1376 1447 2993 2993 3060 3080", "to_the_nearest_spectators_Å": ["H5–Al(l) 3.11", "H3–Al(l) 3.11", "H6–Al(l) 3.64"], "structure_Å": "C1 0.00 0.00 2.09; H2 0.09 1.05 2.37; H3 -0.96 -0.45 2.36; C4 1.15 -0.81 2.09; H5 1.04 -1.87 2.36; H6 2.11 -0.38 2.37; Rh(s) 0.57 -0.42 -0.01; Al(l) 3.13 -4.09 1.77; Al(l) -3.75 0.78 1.77; Al(l) 3.05 3.10 1.79"}, "run_times": ["a search for a fragment's layers with the learned potential PET-MAD (124 atoms): 4,062 s on 16 vCPUs (AMD EPYC).", "anneals by molecular dynamics, and relaxations with a learned potential, and not DFT (84 atoms): 36 s on one shared H100.", "relaxations with a learned potential, and not DFT, 2 runs (84 to 90 atoms): 1 s each on one shared H100.", "rev-vdW-DF2 relaxation of a slab in our DFT code, 9 runs (84 to 90 atoms): 113 to 271 s each on 16 vCPUs (AMD EPYC, Intel Xeon).", "rev-vdW-DF2 single point on a slab in our DFT code, with a search for lower electronic states, 5 runs (84 to 90 atoms): 19 to 516 s each on 16 vCPUs (AMD EPYC, Intel Xeon).", "a search for a fragment's poses with the learned potential PET-MAD (70 atoms): 115 s on 16 vCPUs (AMD EPYC).", "a search for a fragment's poses among spectators with the learned potential PET-MAD (90 atoms): 402 s on 16 vCPUs (AMD EPYC).", "r²SCAN+rVV10 single point on a slab in our DFT code, with a search for lower electronic states, 3 runs (84 to 90 atoms): 134 to 174 s each on 16 vCPUs (AMD EPYC, Intel Xeon).", "optB88-vdW single point on a slab in our DFT code, with a search for lower electronic states, 3 runs (84 to 90 atoms): 39 to 99 s each on 16 vCPUs (AMD EPYC, Intel Xeon).", "RPBE single point on a slab in our DFT code, with a search for lower electronic states, 3 runs (84 to 90 atoms): 22 to 70 s each on 16 vCPUs (AMD EPYC, Intel Xeon).", "rev-vdW-DF2 force constants of an adsorbate by finite differences in our DFT code (90 atoms): 905 s on 16 vCPUs (Intel Xeon)."]}